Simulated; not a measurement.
{"material": "amorphous Ge₂₈As₂₁Se₅₁", "nominal_atomic_percent": {"As": 21.0, "Ge": 28.0, "Se": 51.0}, "how_its_cells_were_made": "A learned potential (a NEP) cooled 6 melts of about 100 atoms (starting temperature 1200 K) at 0.7 K/ps, under 0.3 GPa, and another, PET-MAD, annealed them. VASP, in r²SCAN+rVV10 without spin, then relaxed each glass's atoms and volume at 0 K. The melts were cooled under a load, which was chosen to bring six trial glasses near their measured densities. So fast a quench leaves more disorder than a real glass has, and the composition may really crystallise or unmix.", "cell": "Number 3 of 6. One cell's values scatter about the glass's.", "atoms_in_the_cell": {"As": 20, "Ge": 27, "Se": 49}, "structure": {"method": "A learned potential's quench, last relaxed in r²SCAN+rVV10 by our DFT code.", "cubic_cell_side_angstrom": 13.919, "positions_angstrom": {"As": [[5.11, 12.81, 13.86], [11.74, 4.02, 3.41], [10.95, 3.18, 12.41], [4.24, 8.94, 0.48], [9.73, 11.01, 12.97], [8.84, 7.73, 2.56], [3.24, 12.32, 6.42], [2.15, 1.17, 8.37], [4.4, 3.09, 6.64], [7.37, 12.76, 0.84], [7.68, 10.36, 0.42], [1.05, 13.07, 7.38], [9.7, 10.54, 4.76], [9.27, 2.44, 0.17], [10.95, 5.98, 13.9], [11.16, 7.82, 1.59], [8.07, 5.41, 2.62], [6.16, 9.95, 12.36], [8.95, 13.37, 12.93], [12.32, 9.58, 9.22]], "Ge": [[10.04, 4.37, 1.6], [10.88, 12.89, 7.31], [1.93, 9.73, 8.44], [13.63, 13.23, 1.86], [11.3, 5.4, 6.46], [13.31, 5.23, 13.51], [1.06, 5.65, 5.05], [2.72, 7.24, 11.12], [5.89, 0.46, 4.33], [2.49, 5.77, 1.79], [7.83, 11.82, 5.87], [0.31, 7.55, 10.92], [1.69, 11.24, 0.94], [6.36, 1.87, 12.07], [6.3, 7.78, 7.94], [4.55, 6.24, 4.91], [8.52, 10.59, 9.01], [12.05, 6.58, 3.48], [2.56, 12.93, 4.08], [12.53, 1.3, 9.79], [4.18, 6.91, 13.05], [5.16, 4.94, 10.04], [5.32, 12.21, 11.43], [8.33, 9.87, 11.31], [12.65, 1.6, 13.15], [10.48, 7.78, 9.2], [9.88, 0.54, 3.99]], "Se": [[7.57, 6.84, 0.75], [10.91, 7.45, 5.4], [6.06, 6.49, 11.6], [3.9, 4.78, 0.18], [2.19, 2.08, 6.14], [10.53, 5.45, 8.69], [8.96, 8.72, 7.57], [1.6, 13.59, 0.48], [1.15, 11.75, 9.43], [1.58, 4.14, 3.26], [12.26, 0.87, 7.46], [10.03, 3.88, 5.13], [13.3, 10.9, 1.48], [9.3, 7.67, 11.24], [5.16, 2.54, 10.15], [5.24, 3.96, 4.58], [0.17, 7.95, 8.45], [0.49, 3.08, 13.81], [3.8, 7.4, 2.92], [6.29, 7.75, 5.45], [10.32, 12.14, 9.48], [13.12, 5.49, 11.11], [6.64, 11.51, 7.91], [2.82, 6.13, 6.57], [7.67, 3.72, 12.79], [9.9, 12.09, 3.03], [11.73, 0.56, 1.18], [10.4, 2.23, 10.29], [13.52, 4.52, 6.56], [11.7, 11.08, 6.06], [6.16, 12.01, 4.22], [6.43, 5.32, 8.1], [7.37, 13.76, 11.07], [0.29, 13.79, 4.08], [7.72, 1.56, 3.29], [0.55, 2.63, 9.54], [8.94, 0.02, 6.33], [2.79, 5.17, 9.96], [4.97, 1.27, 13.86], [5.74, 1.08, 6.64], [2.98, 10.87, 2.9], [3.75, 8.92, 9.71], [12.95, 9.44, 11.56], [0.25, 7.59, 4.04], [0.82, 6.95, 0.48], [2.62, 10.13, 13.0], [2.36, 10.05, 6.15], [3.86, 0.79, 3.15], [13.05, 13.73, 11.59]]}}, "density": {"method": "The volume that VASP's r²SCAN+rVV10 gave after the learned potential's quench.", "known_error": "It was about 4% under the measured density in 32 chalcogenide glasses and films.", "g_per_cm3": 4.51}, "thermal_conductivity": {"method": "Calculated by the harmonic theory of Allen and Feldman, in r²SCAN+rVV10 without spin, by our plane-wave PAW DFT code. That relaxed the cell's atoms again at its volume, to 0.003 eV/Å, and found its force constants by perturbation theory, at 300 eV and Γ. They were interpolated to 4×4×4 wavevectors, with the long-ranged forces of the Born charges. A mode's diffusivity sums its couplings to the others by the heat flux, and we gave that sum's delta function a Gaussian's standard deviation of 0.44 meV, which is four spacings of the lower half of the modes. The modes have Bose–Einstein statistics, and the structure is frozen at every temperature. Anharmonicity, the long free paths of sound waves, any electrons' heat and a film's interfaces are left out.", "known_error": "It usually reads low, and it failed its check on changes. For about 35 chalcogenide glasses and films at room temperature, it gave a median of about 0.75 of the measured value, and 0.6 to 1.15 for eight in ten. Most bulk selenides read about 0.7, as did Ge₂Sb₂Te₅, the best-measured film, while one laboratory's films and two Te-rich glasses mostly read high. It followed the changes among bulk Ge–Ga–Se glasses, but among like tellurides it did worse than assuming none. Other temperatures are unchecked, and many such glasses soften or crystallise below 600 K.", "at_300_k_w_per_m_k": 0.16, "along_x_y_and_z_at_300_k_w_per_m_k": [0.146, 0.15, 0.185], "by_temperature_w_per_m_k": {"100 K": 0.142, "150 K": 0.152, "200 K": 0.157, "250 K": 0.159, "300 K": 0.16, "400 K": 0.162, "500 K": 0.162, "600 K": 0.163}}, "dielectric_response": {"method": "Perturbation theory in r²SCAN+rVV10 by our DFT code, on one shifted k-point, with the ions' part from the harmonic modes at Γ. One soft mode can dominate that part in a cell.", "known_error": "These weren't checked against measurements, and defect levels in a quenched cell's gap can inflate them. In 99 chalcogenide cells the electronic constant was a median 6% above that of a method in VASP, and the static one 9%. In this cell, the program warned that the k-points may be too few for this response.", "electronic_dielectric_constant": 9.25, "static_dielectric_constant": 12.7, "mean_born_charges_e": {"As": 0.44, "Ge": 2.21, "Se": -1.4}}, "run_times": ["r²SCAN+rVV10 relaxation, perturbation theory with a field and Allen–Feldman sums in our DFT code (96 atoms): 920 s on 16 vCPUs (AMD EPYC)."]}